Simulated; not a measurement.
{"formula": "Ni21SnB20", "space_group": "Pm-3m", "property": "Bader charges", "method": {"name": "r²SCAN, with Bader's analysis of the density", "program": "our DFT code", "known_error": "In our tests on over 100 crystals, our DFT code's and VASP's mean charges of an element differed by 0.01 e in the median, and by about 0.3 e at most, in perchlorates, where our DFT code's match a calculation with all the electrons."}, "notes": ["Sites are numbered by element in the order of the structure's list, and are given only where an element's atoms differ by 0.05 e or more.", "A Bader charge is not an oxidation state: in a salt it's usually smaller, and in an alloy it also counts how the atoms share the space.", "Our own script averages the atoms' charges, and gives any maximum of the density on a bond between two like atoms of a non-metal or metalloid to those atoms.", "Electrons between the atoms, as in an electride, count as an atom's unless the density has a maximum there.", "The values leave out spin–orbit coupling.", "The remaining notes are on the crystal's structure and ground state.", "r²SCAN puts grey tin, the reference for Sn, about 0.1 eV per atom too far below white tin, the metal (against the real difference in Mehl et al., arXiv:2010.07168). So a metal's formation energy can be about 0.1 eV too high for each Sn atom, as our fit to measured intermetallics also finds, with a wide scatter. That changes its energy above the hull only where elemental Sn is a competing phase."], "structure": {"cell": {"a": 7.129}, "sites": [["Ni", "3c", 0, 0.5, 0.5], ["Ni", "6e", 0.265, 0, 0], ["Ni", "12j", 0.5, 0.2069, 0.2069], ["Sn", "1b", 0.5, 0.5, 0.5], ["B", "8g", 0.2074, 0.2074, 0.2074], ["B", "12i", 0, 0.3014, 0.3014]], "relaxed_in": "r²SCAN", "starting_structure": "a measured one from the Crystallography Open Database"}, "values": {"mean_charges_e": {"Ni": 0.23, "Sn": 0.44, "B": -0.27}, "charges_of_unlike_sites_e": {"Ni1": -0.04, "Ni2": 0.31, "Ni3": 0.26, "B1": -0.35, "B2": -0.21}, "mean_basin_volumes_Å3": {"Ni": 9.9, "Sn": 20.9, "B": 6.6}}, "ground_state": {"method": "r²SCAN", "program": "our DFT code", "energy_above_hull_meV_per_atom": 14, "magnetic_order": "none"}, "run_times": {"this_property": ["Our DFT code, r²SCAN single point with Bader charges (42 atoms, 256 k-points): 44 s on 16 vCPUs (AMD EPYC)."]}}